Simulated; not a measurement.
{"formula": "Mg2CuAl", "space_group": "P4mm", "property": "Bader charges", "method": {"name": "r²SCAN, with Bader's analysis of the density", "program": "our DFT code", "known_error": "In our tests on over 100 crystals, our DFT code's and VASP's mean charges of an element differed by 0.01 e in the median, and by about 0.3 e at most, in perchlorates, where our DFT code's match a calculation with all the electrons."}, "notes": ["Sites are numbered by element in the order of the structure's list, and are given only where an element's atoms differ by 0.05 e or more.", "A Bader charge is not an oxidation state: in a salt it's usually smaller, and in an alloy it also counts how the atoms share the space.", "Our own script averages the atoms' charges, and gives any maximum of the density on a bond between two like atoms of a non-metal or metalloid to those atoms.", "Electrons between the atoms, as in an electride, count as an atom's unless the density has a maximum there."], "structure": {"cell": {"a": 3.014, "c": 7.625}, "sites": [["Mg", "1a", 0, 0, 0], ["Mg", "1b", 0.5, 0.5, 0.318], ["Cu", "1a", 0, 0, 0.5456], ["Al", "1b", 0.5, 0.5, 0.7245]], "relaxed_in": "r²SCAN", "starting_structure": "a calculated one from the Alexandria database"}, "values": {"mean_charges_e": {"Mg": 1.02, "Cu": -1.92, "Al": -0.12}, "charges_of_unlike_sites_e": {"Mg1": 0.82, "Mg2": 1.22}, "mean_basin_volumes_Å3": {"Mg": 11.6, "Cu": 25.1, "Al": 20.9}}, "ground_state": {"method": "r²SCAN", "program": "our DFT code", "energy_above_hull_meV_per_atom": 107, "magnetic_order": "none"}, "run_times": {"this_property": ["Our DFT code, r²SCAN single point with Bader charges (4 atoms, 2,904 k-points): 39 s on 4 vCPUs (Intel Xeon)."]}}